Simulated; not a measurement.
{"formula": "Ca6PtSb2", "space_group": "P-62m", "property": "plasma frequency and Fermi velocity", "method": {"name": "r²SCAN+rVV10", "program": "The DFT code and BoltzTraP2 26.3.1", "known_error": "In our tests on 28 metals, its plasma frequencies missed the measured ones by 13% in the median and were mostly too high, most of all in the magnets Fe and FeSn, at 1.7 and 2.6 times the measured."}, "notes": ["BoltzTraP2 interpolated the bands from 176 irreducible k-points. The sums over the Fermi surface are at 300 K, without spin–orbit coupling. The plasma frequency is Drude's, unscreened. All electrons are taken to have one mean free path λ, which isn't calculated. Correlations that make electrons heavier are left out.", "These are the figures of the magnetic order that is given, and can change much with that order."], "caution": "The crystal's structure or ground state is in some doubt; see the notes after the results.", "values": {"plasma_frequency_eV": 1.51, "rms_fermi_velocity_1e5_m_per_s": 2.37, "resistivity_times_mean_free_path_1e-16_ohm_m2": 61.6, "lowest_plasma_frequency_eV": 0.91, "highest_plasma_frequency_eV": 2.27, "resistivity_times_mean_free_path_along_best_axis_1e-16_ohm_m2": 32.1, "resistivity_times_mean_free_path_along_worst_axis_1e-16_ohm_m2": 114, "spin_polarisation_of_current_percent": 11}, "structure": {"cell": {"a": 8.226, "c": 4.483}, "sites": [["Ca", "3f", 0.4041, 0, 0], ["Ca", "3g", 0.7567, 0, 0.5], ["Pt", "1a", 0, 0, 0], ["Sb", "2d", "1/3", "2/3", 0.5]], "relaxed_in": "r²SCAN+rVV10", "starting_structure": "a calculated one from the Alexandria database"}, "ground_state": {"method": "r²SCAN+rVV10", "program": "dft", "energy_above_hull_meV_per_atom": 47, "magnetic_order": "ferromagnetic", "kind_of_order_is_decided_in_this_method": false}, "notes_on_the_results": {"notes": ["The plasma frequency is 0.91 eV in the ab plane and 2.27 along c, with a root mean square of 1.51.", "The resistivity times λ is 114 × 10⁻¹⁶ Ω m² in the ab plane and 32.1 along c, with a harmonic mean of 61.6.", "The mean plasma frequency is 1.12 eV for the majority spin and 1.01 eV for the minority spin, which add in squares. In these sums the two spins have 0.06 and 0.39 states per eV and atom, with root-mean-square velocities of 4.84 and 1.70 × 10⁵ m/s. With one relaxation time, the current's spin polarisation is 11%, in favour of the majority spin.", "The remaining notes are on the crystal's structure and ground state.", "The magnetic order is undecided, since a rougher run with opposed spins, which are slight within the atomic spheres, ended near or below parallel spins and wasn't followed up. DFT often gives a metal weak moments that the real one lacks, so this one's may not be real."]}, "run_times": {"this_property": ["r²SCAN+rVV10 single point with band energies, 5 runs (9 atoms, 396 k-points, spin-polarised): from 26 s (bands at 42 k-points) to 56 s (bands at 320 k-points) on 16 vCPUs (AMD EPYC), summing to 3.2 min.", "BoltzTraP2, band interpolation and Boltzmann transport, 3 runs (9 atoms, 8 bands): from 3 s (42 irreducible k-points) to 3 s (176 irreducible k-points) on 4 vCPUs (AMD EPYC), summing to 9 s.", "Together these used 53 vCPU-minutes."]}}